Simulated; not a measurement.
{"molecule": "CoCl2(NCMe)", "what": "How (acetonitrile)dichlorocobalt ionises, takes up an electron and breaks into ions, in the gas", "formula": "C2H3Cl2CoN", "ligands": {"NCMe": "acetonitrile"}, "about": "Each species is calculated as one molecule in vacuum, in its lowest form found. Molecules are chosen to fill series, and some have never been made.", "series": ["The ions of MCl2(NCMe), in the gas", "The ions of CoCl2L (L neutral), in the gas", "Ions by the loss of Cl from MCl2(NCMe), in the gas", "Ions by the loss of Cl from CoCl2L (L neutral), in the gas", "Ions by the loss of NCMe from MCl2(NCMe), in the gas", "Ions by the loss of L from CoCl2L (L neutral), in the gas"], "method": {"program": "PySCF 2.15.1, with density fitting. Our own code converges most of its orbitals, by direct minimisation, moves the atoms, and does some of its sums in a faster order.", "structures": "Relaxed in ωB97X-D3(BJ) and def2-TZVP (def2-SVP on C and H past 12 atoms), with core potentials beyond Kr, and with diffuse s and p functions for an anion. Differences of its forces gave the harmonic vibrations. Hirshfeld's charges and spins rest on spherical, spin-restricted Hartree–Fock atoms in their ground configurations, with fractional fillings.", "search": "A neutral's shapes, conformers and spins were searched with the learned potential OrbMol-v2, and then with DFT. Each ion was relaxed in its likely spins, first in def2-SVP, from the neutral's structure, from forms that the potential proposed and, with up to 8 atoms, from stretched and bent ones. It's the lowest form that any start reached, even if its bonds changed. Other isomers weren't searched for, and may lie lower. Anions were also given a start with an acetonitrile bound side-on. For CoCl(NCMe) and CoCl(NCMe)⁻, a low form with other bonds that the search had passed over was then tried in ωB97M-V. DFT then also relaxed CoCl2(NCMe)⁻ and CoCl(NCMe)⁻ from the potential's forms with an acetonitrile split into CH3 and CN on the metal. No neutral had such a start, so an affinity to one of those forms includes the energy of its change of bonds. Whatever its spin, such a further form is given only if, with the shared terms, it's over 0.05 eV below the first in ωB97M-V, and below it in another functional too.", "energies": "Differences of single points on those structures, with all electrons and scalar relativity (X2C), in x2c-TZVPPall with diffuse s, p and d functions (on H, x2c-TZVPall with a diffuse s). Each electronic state is the lowest found in ωB97X-D3(BJ), and the other methods start from it. Open shells are unrestricted, and so is a singlet where that was found to lower it. The main method is ωB97M-V, whose VV10 term is added after convergence, and B2GP-PLYP is a double hybrid. Each species has the spin that is lowest in ωB97M-V, unless all three other functionals put another lower. PBE0, and r²SCAN more so, tend to spread a hole or an extra electron too widely, which makes such ions too stable. An anion counts only if it holds its electron, in ωB97M-V and at its own structure, since the energy of one that doesn't depends on the basis.", "CCSD(T)": "On BHandHLYP's determinant of the same state, in x2c-QZVPPall with diffuse s to f functions (on H, x2c-TZVPPall with diffuse s and p). The empty orbitals are cut to the natural ones with fillings over about 10⁻⁴, and MP2 adds the rest. The valence is correlated, with the outer core of groups 1 to 12 and the filled d shell of groups 13 and 14. It isn't extrapolated to a complete basis.", "shared_terms": "Every method's value includes the same spin–orbit shift, from two-component X2C with Boettger's screening, in a split-valence basis, with 30% exact and 70% non-collinear Slater exchange, whose spin part is scaled where a transition metal's spin would otherwise change. In tests that scaling itself lowered a state by up to 0.14 eV (2% of an ionisation energy), and which states had it isn't recorded. The shift can also miss much of a degenerate level's lowering, which matters most in small radicals of heavy metals. Adiabatic values and thresholds are for 0 K, with the same unscaled zero-point energies. Vertical ones have none. An affinity is positive where the anion lies below the neutral.", "neutrals_whose_search_was_refined_in_PBE0-D3(BJ)_in_dft": ["CoCl2(NCMe)", "CoCl2", "MeCN"]}, "checks_against_measurements": ["On 24 measured vertical ionisation energies of transition metals' compounds (d⁰ and d¹⁰ halides and oxides, metallocenes and two carbonyls), ωB97M-V is off by a mean of 0.22 eV (2.3%), which passes the limit of 5% that was set beforehand, as do its trends. It had no case like this one, so this counts as unchecked.", "On 23 measured adiabatic ionisation energies of transition metals' compounds (small oxides, carbonyls, Cp compounds and three monofluorides), ωB97M-V is off by a mean of 0.22 eV (2.9%), which passes the limit of 5% that was set beforehand, as do its trends. It had no case like this one, so this counts as unchecked.", "On 36 measured adiabatic electron affinities of transition metals' compounds (mostly oxides and carbonyls, with only two halides), ωB97M-V is off by a mean of 0.20 eV (9.8%), which passes the limit of 12% that was set beforehand, as do its trends. It had no case like this one, so this counts as unchecked.", "On 14 measured vertical detachment energies (two thirds of them of metal halides' closed-shell anions), ωB97M-V is off by a mean of 0.13 eV (2.7%), but that is too few to judge. It gave no value for 1 more. Its mean signed error is -2.0%, and its largest is 0.22 eV. Its differences between related molecules are 17% off, and 5 of the 5 that are clearly not zero have the right sign. The other methods' mean errors are PBE0-D3(BJ) 11.1% on 14, r²SCAN-D4 15.0% on 14, B2GP-PLYP-D3(BJ) 5.4% on 14, CCSD(T) 1.2% on 14.", "On 16 measured thresholds of dissociative ionisation (of halomethanes, three hydrides and three carbonyls), ωB97M-V is off by a mean of 0.25 eV (2.1%), which passes the limit of 3% that was set beforehand, as do its trends. It had no case like this one, so this counts as unchecked.", "Vertical affinities and the other thresholds have no check of their own."], "check_of_the_search": "120 of these molecules, of up to 25 atoms, were drawn at random and calculated again from other starts, with twice the search. Of 63 main-group ones, 59 kept their ionisation energies and adiabatic affinity within 0.05 eV (about 0.5% of an ionisation energy), and in 1 a value changed by over 0.2 eV or only one search found the ion. Of 57 with a transition metal, 54 kept their ionisation energies and adiabatic affinity within 0.05 eV (about 0.5% of an ionisation energy), and in none a value changed by over 0.2 eV or only one search found the ion.", "check_in_a_second_code": "Psi4 1.11 repeated ωB97M-V's single points for 56 small molecules drawn at random, from its own first guess and with no search for the electronic state. Of 99 adiabatic ionisation energies and affinities, 88 agree within 0.02 eV (about 0.2% of an ionisation energy, or 1% of an affinity), and 9 differ by over 0.1 eV. In 8 of those Psi4's total energies are the higher, as they would be if it stopped in a higher state. The median difference is 0.3 meV. ", "doubts": ["Some of these results are doubtful; see the notes after them."], "ionisation": {"vertical_ionisation_energy": {"eV": {"ωB97M-V": 9.37, "PBE0-D3(BJ)": 8.99, "r²SCAN-D4": 8.49, "B2GP-PLYP-D3(BJ)": 9.32, "CCSD(T)": 9.19}, "agreement": "They agree on its sign, and span 0.88 eV (9% of ωB97M-V's).", "of_which_eV": {"spin–orbit": 0.0}}, "adiabatic_ionisation_energy": {"eV": {"ωB97M-V": 9.04, "PBE0-D3(BJ)": 8.71, "r²SCAN-D4": 8.21, "B2GP-PLYP-D3(BJ)": 8.94, "CCSD(T)": 8.85}, "agreement": "They agree on its sign, and span 0.83 eV (9% of ωB97M-V's).", "of_which_eV": {"zero-point": 0.01, "spin–orbit": 0.0}}, "the_ion's_relaxation_from_the_neutral's_structure_in_ωB97M-V_eV": -0.35, "the_orbital_that_is_emptied_in_ωB97M-V": {"percent_on": {"Co 3d": 79, "Cl 3p": 16, "Co 4s": 4}, "rms_radius_Å": 1.2, "without_that_electron_it_is_a": "quintet"}}, "attachment": {"vertical_electron_affinity": {"eV": {"ωB97M-V": 1.31, "PBE0-D3(BJ)": 1.32, "r²SCAN-D4": 1.63, "B2GP-PLYP-D3(BJ)": 1.66, "CCSD(T)": 1.37}, "agreement": "They agree on its sign, and span 0.35 eV (27% of ωB97M-V's).", "of_which_eV": {"spin–orbit": -0.01}}, "adiabatic_electron_affinity": {"the_ion_is": "loosely held pieces", "eV": {"ωB97M-V": 2.12, "PBE0-D3(BJ)": 1.97, "r²SCAN-D4": 2.06, "B2GP-PLYP-D3(BJ)": 2.26, "CCSD(T)": 2.01}, "agreement": "They agree on its sign, and span 0.29 eV (14% of ωB97M-V's).", "of_which_eV": {"zero-point": 0.03, "spin–orbit": 0.0}}, "anion's_vertical_detachment_energy": {"the_ion_is": "loosely held pieces", "eV": {"ωB97M-V": 3.21, "PBE0-D3(BJ)": 3.06, "r²SCAN-D4": 3.14, "B2GP-PLYP-D3(BJ)": 3.36, "CCSD(T)": 3.15}, "agreement": "They agree on its sign, and span 0.30 eV (9% of ωB97M-V's).", "of_which_eV": {"spin–orbit": 0.0}}, "the_ion's_relaxation_from_the_neutral's_structure_in_ωB97M-V_eV": -0.77, "the_extra_electron's_orbital_in_the_relaxed_anion_in_ωB97M-V": {"percent_on": {"Co 3d": 68, "Co 4s": 29}, "rms_radius_Å": 1.2, "without_that_electron_it_is_a": "quartet"}, "notes": ["CoCl2(NCMe)⁻ has 1 stretched or broken Co–N bond (5.94 Å). Without the long bond, its pieces are CoCl2 (Hirshfeld charge -0.91) and C2H3N (Hirshfeld charge -0.09).", "A spectrum is unlikely to show the adiabatic value, since that form is so unlike the neutral, and a barrier may lie between them.", "In the search's def2-SVP, the lowest form with the neutral's bonds is a triplet 0.4 eV higher, which may not be a minimum."]}, "breaking": {"a_threshold_is": "The least energy that an electron has to bring, for two parts at rest in their lowest forms. An ion can appear later than that, since no barrier or rate of breaking is calculated, and attachment happens only at the molecule's resonances, which aren't calculated either. A negative threshold means that the step gives out energy. To break a bond into neutrals or an ion pair, an electron usually has to excite the molecule first, which can take several eV more than the energy given. Only the breaks that are listed were calculated, and another, such as one within a ligand or the loss of H2 or HX, may need less.", "breaks": [{"parts": [{"species": "CoCl(NCMe)", "name": "(acetonitrile)chlorocobalt", "spins": {"CoCl(NCMe)": "triplet", "CoCl(NCMe)⁺": "quartet", "CoCl(NCMe)⁻": "quartet"}, "in_ωB97M-V_eV": {"adiabatic ionisation energy": 7.13, "adiabatic electron affinity, to CoCl(NCMe)⁻ (rearranged)": 2.1}, "notes": ["CoCl(NCMe)⁻ has 1 stretched or broken Co–N bond (3.18 Å), 1 stretched or broken C–C bond (3.46 Å) and 2 new Co–C contacts at a bonding distance (2.01, 2.02 Å).", "In ωB97M-V a doublet form of CoCl(NCMe)⁻ with no acetonitrile split lies 1.21 eV higher at 0 K, and gives an affinity of 0.90 eV."]}, {"species": "Cl", "name": "chlorine atom", "spins": {"Cl": "doublet", "Cl⁺": "triplet", "Cl⁻": "singlet"}, "in_ωB97M-V_eV": {"adiabatic ionisation energy": 12.99, "adiabatic electron affinity": 3.59}}], "thresholds": [{"bond dissociation energy at 0 K": "CoCl2(NCMe) → CoCl(NCMe) + Cl", "eV": {"ωB97M-V": 3.47, "PBE0-D3(BJ)": 3.53, "r²SCAN-D4": 3.43, "B2GP-PLYP-D3(BJ)": 3.18, "CCSD(T)": 3.51}, "agreement": "They agree on its sign, and span 0.35 eV (10% of ωB97M-V's).", "of_which_eV": {"zero-point": -0.04, "spin–orbit": -0.04}}, {"dissociative ionisation": "e⁻ + CoCl2(NCMe) → CoCl(NCMe)⁺ + Cl + 2 e⁻", "eV": {"ωB97M-V": 10.61, "PBE0-D3(BJ)": 10.54, "r²SCAN-D4": 10.7, "B2GP-PLYP-D3(BJ)": 10.53, "CCSD(T)": 10.64}, "agreement": "They agree on its sign, and span 0.17 eV (2% of ωB97M-V's).", "of_which_eV": {"zero-point": -0.02, "spin–orbit": -0.05}, "dissociation_energy_of_CoCl2(NCMe)⁺_into_these_in_ωB97M-V_eV": 1.57}, {"dissociative ionisation": "e⁻ + CoCl2(NCMe) → CoCl(NCMe) + Cl⁺ + 2 e⁻", "eV": {"ωB97M-V": 16.46, "PBE0-D3(BJ)": 16.5, "r²SCAN-D4": 16.46, "B2GP-PLYP-D3(BJ)": 16.06, "CCSD(T)": 16.41}, "agreement": "They agree on its sign, and span 0.44 eV (3% of ωB97M-V's).", "of_which_eV": {"zero-point": -0.04, "spin–orbit": -0.02}, "dissociation_energy_of_CoCl2(NCMe)⁺_into_these_in_ωB97M-V_eV": 7.42}, {"dissociative attachment": "e⁻ + CoCl2(NCMe) → CoCl(NCMe)⁻ (rearranged) + Cl", "eV": {"ωB97M-V": 1.37, "PBE0-D3(BJ)": 1.51, "r²SCAN-D4": 1.43, "B2GP-PLYP-D3(BJ)": 1.41, "CCSD(T)": 1.31}, "agreement": "They agree on its sign, and span 0.20 eV (15% of ωB97M-V's).", "of_which_eV": {"zero-point": -0.18, "spin–orbit": -0.04}, "dissociation_energy_of_CoCl2(NCMe)⁻_into_these_in_ωB97M-V_eV": 3.49}, {"dissociative attachment": "e⁻ + CoCl2(NCMe) → CoCl(NCMe) + Cl⁻", "eV": {"ωB97M-V": -0.11, "PBE0-D3(BJ)": 0.01, "r²SCAN-D4": -0.14, "B2GP-PLYP-D3(BJ)": -0.33, "CCSD(T)": -0.01}, "agreement": "They leave its sign open, as one is within 0.05 eV of zero, and span 0.34 eV (309% of ωB97M-V's).", "of_which_eV": {"zero-point": -0.04, "spin–orbit": 0.0}, "dissociation_energy_of_CoCl2(NCMe)⁻_into_these_in_ωB97M-V_eV": 2.01}, {"ion pair": "e⁻ + CoCl2(NCMe) → CoCl(NCMe)⁺ + Cl⁻ + e⁻", "eV": {"ωB97M-V": 7.02, "PBE0-D3(BJ)": 7.02, "r²SCAN-D4": 7.13, "B2GP-PLYP-D3(BJ)": 7.02, "CCSD(T)": 7.12}, "agreement": "They agree on its sign, and span 0.11 eV (2% of ωB97M-V's).", "of_which_eV": {"zero-point": -0.02, "spin–orbit": -0.01}}]}, {"parts": [{"species": "CoCl2", "name": "cobalt dichloride", "spins": {"CoCl2": "quartet", "CoCl2⁺": "quintet", "CoCl2⁻": "triplet"}, "in_ωB97M-V_eV": {"adiabatic ionisation energy": 10.82, "adiabatic electron affinity": 2.53}}, {"species": "MeCN", "name": "acetonitrile", "spins": {"MeCN": "singlet", "MeCN⁺": "doublet"}, "in_ωB97M-V_eV": {"adiabatic ionisation energy": 11.86}, "notes": ["No form of MeCN⁻ was found that holds its electron and lies less than 1 eV above MeCN, in ωB97X-D3(BJ) and without zero-point energy."]}], "thresholds": [{"bond dissociation energy at 0 K": "CoCl2(NCMe) → CoCl2 + MeCN", "eV": {"ωB97M-V": 0.85, "PBE0-D3(BJ)": 0.91, "r²SCAN-D4": 0.92, "B2GP-PLYP-D3(BJ)": 0.91, "CCSD(T)": 0.93}, "agreement": "They agree on its sign, and span 0.08 eV (9% of ωB97M-V's).", "of_which_eV": {"zero-point": -0.04, "spin–orbit": 0.0}}, {"dissociative ionisation": "e⁻ + CoCl2(NCMe) → CoCl2⁺ + MeCN + 2 e⁻", "eV": {"ωB97M-V": 11.67, "PBE0-D3(BJ)": 11.3, "r²SCAN-D4": 10.89, "B2GP-PLYP-D3(BJ)": 11.54, "CCSD(T)": 11.54}, "agreement": "They agree on its sign, and span 0.78 eV (7% of ωB97M-V's).", "of_which_eV": {"zero-point": -0.03, "spin–orbit": 0.01}, "dissociation_energy_of_CoCl2(NCMe)⁺_into_these_in_ωB97M-V_eV": 2.64}, {"dissociative ionisation": "e⁻ + CoCl2(NCMe) → CoCl2 + MeCN⁺ + 2 e⁻", "eV": {"ωB97M-V": 12.71, "PBE0-D3(BJ)": 12.7, "r²SCAN-D4": 12.6, "B2GP-PLYP-D3(BJ)": 12.98, "CCSD(T)": 13.07}, "agreement": "They agree on its sign, and span 0.47 eV (4% of ωB97M-V's).", "of_which_eV": {"zero-point": -0.18, "spin–orbit": 0.0}, "dissociation_energy_of_CoCl2(NCMe)⁺_into_these_in_ωB97M-V_eV": 3.68}, {"dissociative attachment": "e⁻ + CoCl2(NCMe) → CoCl2⁻ + MeCN", "eV": {"ωB97M-V": -1.68, "PBE0-D3(BJ)": -1.51, "r²SCAN-D4": -1.6, "B2GP-PLYP-D3(BJ)": -1.78, "CCSD(T)": -1.55}, "agreement": "They agree on its sign, and span 0.27 eV (16% of ωB97M-V's).", "of_which_eV": {"zero-point": -0.05, "spin–orbit": 0.0}, "dissociation_energy_of_CoCl2(NCMe)⁻_into_these_in_ωB97M-V_eV": 0.44}, {"ion pair": "e⁻ + CoCl2(NCMe) → CoCl2⁻ + MeCN⁺ + e⁻", "eV": {"ωB97M-V": 10.18, "PBE0-D3(BJ)": 10.27, "r²SCAN-D4": 10.08, "B2GP-PLYP-D3(BJ)": 10.28, "CCSD(T)": 10.59}, "agreement": "They agree on its sign, and span 0.51 eV (5% of ωB97M-V's).", "of_which_eV": {"zero-point": -0.19, "spin–orbit": 0.0}}]}], "notes": ["In ωB97M-V the lowest dissociative ionisation here is e⁻ + CoCl2(NCMe) → CoCl(NCMe)⁺ + Cl + 2 e⁻, at 10.61 eV. It's the lowest in the other methods too.", "In ωB97M-V the lowest dissociative attachment here is e⁻ + CoCl2(NCMe) → CoCl2⁻ + MeCN, at -1.68 eV. It's the lowest in the other methods too."]}, "structures": [{"species": "CoCl2(NCMe)", "spin": "quartet", "⟨S²⟩_in_ωB97M-V": 3.76, "spins_relaxed": ["doublet", "quartet"], "in_ωB97X-D3(BJ)": {"parts": [{"part": "Co", "count": 1, "Hirshfeld_charge_e": 0.37, "Hirshfeld_spin": 2.69}, {"part": "Cl", "count": 2, "distances_Å": {"Co–Cl": 2.158}, "Hirshfeld_charge_e": -0.33, "Hirshfeld_spin": 0.12}, {"part": "NCMe", "count": 1, "distances_Å": {"Co–N": 2.05}, "Hirshfeld_charge_e": 0.27, "Hirshfeld_spin": 0.05}], "angles_degrees": {"Cl–Co–Cl": [149], "Cl–Co–N": [104, 107]}, "zero_point_energy_eV": 1.346, "atoms_Å": "Co 0.000 0.000 0.000; Cl 2.138 0.118 -0.266; Cl -1.685 -0.948 0.948; C -1.612 3.366 -2.768; C -1.126 2.308 -1.895; N -0.744 1.478 -1.210; H -0.826 3.644 -3.472; H -1.886 4.233 -2.166; H -2.486 3.011 -3.315"}}, {"species": "CoCl2(NCMe)⁺", "spin": "quintet", "⟨S²⟩_in_ωB97M-V": 6.02, "spins_relaxed": ["singlet", "triplet", "quintet"], "electronic_energies_of_other_low_spins_over_this_one_eV": {"triplet": {"ωB97M-V": 0.36, "PBE0-D3(BJ)": 0.5, "r²SCAN-D4": 0.97, "B2GP-PLYP-D3(BJ)": 0.48, "note": "This is a mixture of spins (⟨S²⟩ is 2.85 in ωB97M-V), so the pure triplet's gap may differ much."}}, "starts_relaxed": {"by the learned potential": 56, "by DFT": 6}, "in_ωB97X-D3(BJ)": {"parts": [{"part": "Co", "count": 1, "Hirshfeld_charge_e": 0.57, "Hirshfeld_spin": 2.94}, {"part": "Cl", "count": 2, "distances_Å": {"Co–Cl": 2.043}, "Hirshfeld_charge_e": 0.01, "Hirshfeld_spin": 0.49}, {"part": "NCMe", "count": 1, "distances_Å": {"Co–N": 1.97}, "Hirshfeld_charge_e": 0.4, "Hirshfeld_spin": 0.09}], "angles_degrees": {"Cl–Co–Cl": [126], "Cl–Co–N": [116]}, "zero_point_energy_eV": 1.361, "atoms_Å": "Co 0.000 0.000 0.000; Cl 2.014 -0.329 -0.092; Cl -1.382 -1.282 0.787; C -1.621 3.223 -2.796; C -1.106 2.207 -1.899; N -0.700 1.404 -1.192; H -0.873 3.430 -3.565; H -1.828 4.131 -2.224; H -2.540 2.857 -3.258"}}, {"species": "CoCl2(NCMe)⁻", "spin": "triplet", "⟨S²⟩_in_ωB97M-V": 2.03, "spins_relaxed": ["singlet", "triplet", "quintet"], "starts_relaxed": {"by the learned potential": 48, "by DFT": 11}, "in_ωB97X-D3(BJ)": {"parts": [{"part": "Co", "count": 1, "Hirshfeld_charge_e": -0.06, "Hirshfeld_spin": 1.93}, {"part": "Cl", "count": 2, "distances_Å": {"Co–Cl": 2.175}, "Hirshfeld_charge_e": -0.42, "Hirshfeld_spin": 0.04}, {"part": "NCMe", "count": 1, "distances_Å": {"Co–N": 5.939}, "Hirshfeld_charge_e": -0.09, "Hirshfeld_spin": -0.01}], "angles_degrees": {"Cl–Co–Cl": [173], "Cl–Co–N": [85, 88]}, "zero_point_energy_eV": 1.314, "atoms_Å": "Co 0.000 0.000 0.000; Cl -0.514 1.810 1.093; Cl 0.548 -1.643 -1.316; C 0.631 2.049 -2.572; C 0.662 2.931 -3.737; N 0.689 3.626 -4.653; H 0.270 1.057 -2.849; H -0.016 2.455 -1.794; H 1.634 1.939 -2.159"}}], "notes_on_the_results": {"doubts": ["ωB97M-V is 0.40 eV from CCSD(T) for e⁻ + CoCl2(NCMe) → CoCl2⁻ + MeCN⁺ + e⁻ (and over 0.35 eV for 1 more threshold), so the main value is unsure.", "The methods disagree on the form of CoCl(NCMe): another is lower in r²SCAN-D4, by up to 0.22 eV.", "In the reference determinant of B2GP-PLYP-D3(BJ), CoCl2⁻ is a mixture of spins (⟨S²⟩ is 2.17, against 2.00 for a pure triplet), which makes B2GP-PLYP-D3(BJ) less sure.", "In r²SCAN-D4, CoCl2(NCMe) at the anion's structure slid away from the electronic state that it started in."]}, "run_times": ["ωB97X-D3(BJ) relaxations of a neutral species, with its vibrations, and its single points in four functionals and with spin–orbit coupling, and its ions at that structure, its Hartree–Fock orbitals and its dipole in small fields, in PySCF (9 atoms): 1,476 s on 8 vCPUs (AMD EPYC).", "CCSD(T) in a quadruple-zeta basis, in PySCF, 6 runs (9 atoms): 1,253 to 2,695 s each on 32 vCPUs (AMD EPYC, Intel Xeon).", "search over the ions' shapes, conformers and spins, with the learned potential OrbMol-v2, 4 runs (3 to 9 atoms): 21 to 61 s each on 4 vCPUs (AMD EPYC, Intel Xeon).", "ωB97X-D3(BJ) relaxations of a cation, with its vibrations, and its single points in four functionals and with spin–orbit coupling, in PySCF (9 atoms): 1,674 s on 8 vCPUs (AMD EPYC).", "ωB97X-D3(BJ) relaxations of an anion, with its vibrations, and its single points in four functionals and with spin–orbit coupling, in PySCF (9 atoms): 2,764 s on 8 vCPUs (AMD EPYC).", "ωB97X-D3(BJ) relaxations of an anion, with a single point in ωB97M-V, in PySCF, 2 runs (8 to 9 atoms): 296 to 780 s each on 4 vCPUs (AMD EPYC, Intel Xeon).", "search over shapes, conformers and spins, with the learned potential OrbMol-v2 (8 atoms): 26 s on 4 vCPUs (Intel Xeon).", "ωB97X-D3(BJ) relaxations of a neutral species, with its vibrations, and its single points in four functionals and with spin–orbit coupling, and its ions at that structure, its Hartree–Fock orbitals and its dipole in small fields, in PySCF, 5 runs (1 to 8 atoms): 20 to 2,620 s each on 4 vCPUs (AMD EPYC, Intel Xeon).", "CCSD(T) in a quadruple-zeta basis, in PySCF, 8 runs (8 atoms): 658 to 2,106 s each on 16 vCPUs (AMD EPYC, Intel Xeon).", "ωB97X-D3(BJ) relaxations of a cation, with its vibrations, and its single points in four functionals and with spin–orbit coupling, in PySCF, 4 runs (1 to 8 atoms): 14 to 1,331 s each on 4 vCPUs (AMD EPYC).", "ωB97X-D3(BJ) relaxations of an anion, with its vibrations, and its single points in four functionals and with spin–orbit coupling, in PySCF, 4 runs (1 to 8 atoms): 13 to 3,749 s each on 4 vCPUs (AMD EPYC).", "CCSD(T) in a quadruple-zeta basis, in PySCF, 5 runs (1 to 6 atoms): 6 to 49 s each on 4 vCPUs (AMD EPYC, Intel Xeon).", "CCSD(T) in a quadruple-zeta basis, in PySCF, 6 runs (3 atoms): 234 to 584 s each on 8 vCPUs (AMD EPYC, Intel Xeon).", "ωB97X-D3(BJ) relaxations of an anion, in PySCF (6 atoms): 135 s on 4 vCPUs (AMD EPYC)."]}